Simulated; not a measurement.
{"material": "CaAl₂ on 4H-SiC(0001)", "family": "contacts to silicon carbide", "design": {"semiconductor": "4H-SiC", "face": "(0001)", "contact": "CaAl2"}, "name": "CaAl₂ on 4H-SiC(0001)", "semiconductor": "4H-SiC", "semiconductor_face": "(0001)", "contact": "CaAl2", "contact_structure": "relaxed from COD 1010450", "contact_space_group": "Fd-3m", "spin": "none, so any magnetic order is left out", "terminating_element": null, "segregated_element": null, "method": "Periodic cells of alternating semiconductor and contact, each with two interfaces and its own orientation of the contact, which takes the strain. The learned potential PET-MAD chose each cell's endings and arrangement. Our DFT code then relaxed all but the semiconductor's middle in r²SCAN (PAW, 480 eV). A barrier joins r²SCAN's Fermi level to the bulk's HSE06 band edges through the electrostatic potential in that middle, with spin–orbit coupling in the valence edge. It is the named face's, and the interface energy is the mean of that face's and the opposite one's. The interface energy is against the bulk semiconductor and the strained contact, whose strain energy is the learned potential's, at the chemical potentials given, which are in the middle of any range that is left free, and against the pure element for any added atoms. That with no reservoir has each cell at the potentials that favour it least, of those that the two crystals allow. A relaxation has settled once its forces are under 0.12 eV/Å and the next step promises under 0.03 eV, or once they are under 0.35 eV/Å and two steps have gained under 0.03 eV.", "check_against_measurements": {"summary": "This method failed its comparison with measurements on such contacts. Against 8 published barriers of cleanly laid or reacted contacts on bare 6H-SiC, it was 0.39 eV off (root mean square), and 0.18 eV too high on average. Seven more, on oxygen-covered 3C-SiC, were 0.71 eV too low. Over all 15, the difference between two contacts was 0.51 eV off, which is worse than the 0.41 eV of predicting none, and had the right sign in only 12 of 23 pairs that differ by 0.2 eV or more. Most compounds, and interface energies, are unchecked. The calculated gaps are 0.11 to 0.14 eV under the measured ones in Hara's thesis (Kyoto University). So these values are this method's, and aren't known to be a real contact's.", "properties": {}}, "notes": ["with one cell, the barrier is that of the arrangement found, and another search could give a different one", "on this polar face the barrier is rough, as the potential's slope in the semiconductor's middle is followed in a straight line to the face", "every interface is clean and at 0 K; the search lets the outer 3 to 4 Å of each crystal mix, which for a reactive metal can take up most or all of the contact, as that may be only 11 Å thick", "the search is short and can miss the lowest arrangement, and the barriers have no image lowering or band bending", "the k-mesh is shifted to leave out the zone's centre, so states at a band's very edge aren't sampled; a negative barrier means that the Fermi level lies in the band, and its size is rough", "VASP supplied the band edges' small steps from the k-mesh to the true extrema, and the spin–orbit shift", "the search could add or remove outer atoms, so the element that meets the contact needn't be the one that usually ends this face"], "electron_barrier_eV": 1.31, "hole_barrier_eV": 1.83, "hse06_band_gap_eV": 3.14, "interface_energy_J_per_m2": 1.41, "interface_energy_with_no_reservoir_J_per_m2": 1.5, "values_are": "means over the cells", "cells_without_a_result": 0, "barrier_standard_error_eV": 0.27, "barrier_standard_error_is": "from the 0.27 eV by which such a contact's cells usually scatter", "chemical_potentials_against_the_elements_eV": {"Si": -0.36, "C": -0.36, "Ca": -0.55, "Al": -0.27}, "cells": [{"contact_face": "(111)", "contact_strains_percent": [-5.6, -5.6], "area_angstrom2": 24.6, "formula": "C27Al13Ca6Si27", "electron_barrier_eV": 1.31, "hole_barrier_eV": 1.83, "interface_energy_J_per_m2": 1.41, "rough_electron_barrier_at_the_opposite_face_eV": 1.41, "k_mesh": [6, 6, 1], "largest_force_eV_per_angstrom": 0.085, "relaxation_settled": true, "thickest_mixed_layer_angstrom": 0.0, "contact_atoms": 19, "contact_atoms_over_3.6_angstrom_from_the_semiconductors": 15, "structure_from_the_learned_potential": {"lattice_angstrom": [[0.0, 5.327, 0.0], [-4.614, -2.664, 0.0], [-1.529, -0.889, 38.808]], "species": ["Al", "Al", "Al", "Ca", "Al", "C", "C", "C", "Si", "Si", "Si", "C", "C", "C", "Si", "Si", "Si", "C", "C", "C", "Si", "Si", "Si", "C", "C", "C", "Si", "Si", "Si", "C", "C", "C", "Si", "Si", "Si", "C", "C", "C", "Si", "Si", "Si", "C", "C", "C", "Si", "Si", "Si", "C", "C", "C", "Si", "Si", "Si", "C", "C", "C", "Si", "Si", "Si", "Al", "Ca", "Al", "Al", "Al", "Ca", "Al", "Ca", "Al", "Al", "Al", "Ca", "Al", "Ca"], "cartesian_positions_angstrom": [[-0.784, 2.205, -14.322], [-0.793, -0.441, -14.317], [-3.086, 0.891, -14.32], [-3.081, 3.548, -12.373], [-1.538, 0.888, -11.706], [-3.014, 0.009, -10.412], [-1.563, 2.599, -10.413], [-0.046, 0.048, -10.413], [-3.132, 1.781, -9.772], [-4.583, -0.848, -9.772], [-1.52, 4.388, -9.771], [-3.095, 1.779, -7.877], [-1.534, 4.419, -7.877], [-4.602, -0.878, -7.877], [-1.539, 0.885, -7.267], [-3.076, 3.549, -7.24], [-4.614, 0.885, -7.227], [-1.538, 0.887, -5.365], [-3.076, -1.777, -5.347], [-4.614, 0.887, -5.34], [-4.616, -0.891, -4.726], [-1.539, 4.441, -4.726], [-3.074, 1.774, -4.726], [-4.614, -0.888, -2.836], [-1.538, 4.44, -2.836], [-3.076, 1.776, -2.836], [-3.076, 0.0, -2.205], [0.0, 0.0, -2.205], [-1.538, 2.664, -2.205], [-3.076, 0.0, -0.312], [0.0, 0.0, -0.312], [-1.538, 2.664, -0.312], [-4.614, -0.888, 0.312], [-1.538, 4.44, 0.312], [-3.076, 1.776, 0.312], [-4.614, -0.888, 2.199], [-1.538, 4.44, 2.199], [-3.076, 1.776, 2.199], [-1.538, 0.888, 2.83], [-3.076, -1.776, 2.83], [-4.614, 0.888, 2.83], [-1.54, 0.887, 4.73], [-3.075, -1.772, 4.73], [-4.61, 0.888, 4.73], [-4.619, -0.89, 5.348], [-1.532, 4.437, 5.349], [-3.075, 1.784, 5.348], [-0.01, 1.774, 7.246], [-3.075, 1.791, 7.246], [-1.528, 4.436, 7.249], [-3.076, 0.003, 7.824], [-4.613, 2.668, 7.89], [-1.538, 2.666, 7.892], [-3.078, 0.004, 9.675], [-4.615, 2.667, 9.827], [-1.54, 2.666, 9.84], [-1.582, -0.854, 10.416], [-4.568, -0.864, 10.416], [-3.082, 1.728, 10.417], [-3.077, 0.003, 12.404], [-1.537, 2.661, 12.996], [-3.846, -1.341, 14.945], [-3.85, 1.324, 14.948], [-1.543, -0.004, 14.942], [-1.54, 2.656, 16.674], [-4.617, 2.658, 17.328], [-3.077, -0.007, 17.957], [-3.078, 2.658, 19.718], [-0.772, 1.326, 19.721], [-0.772, 3.987, 19.722], [-3.078, -0.007, 21.487], [-1.541, 2.659, 22.112], [-4.616, 2.658, 22.769]]}, "structure_relaxed_in_r2scan": {"lattice_angstrom": [[0.0, 5.327, 0.0], [-4.614, -2.664, 0.0], [-1.535, -0.893, 38.769]], "species": ["Al", "Al", "Al", "Ca", "Al", "C", "C", "C", "Si", "Si", "Si", "C", "C", "C", "Si", "Si", "Si", "C", "C", "C", "Si", "Si", "Si", "C", "C", "C", "Si", "Si", "Si", "C", "C", "C", "Si", "Si", "Si", "C", "C", "C", "Si", "Si", "Si", "C", "C", "C", "Si", "Si", "Si", "C", "C", "C", "Si", "Si", "Si", "C", "C", "C", "Si", "Si", "Si", "Al", "Ca", "Al", "Al", "Al", "Ca", "Al", "Ca", "Al", "Al", "Al", "Ca", "Al", "Ca"], "cartesian_positions_angstrom": [[-0.771, 2.219, -14.297], [-0.773, -0.429, -14.278], [-3.069, 0.904, -14.283], [-3.082, 3.55, -12.33], [-1.549, 0.881, -11.727], [-3.017, 0.008, -10.417], [-1.562, 2.599, -10.421], [-0.046, 0.045, -10.418], [-3.128, 1.777, -9.77], [-4.59, -0.853, -9.77], [-1.522, 4.392, -9.77], [-3.097, 1.778, -7.876], [-1.535, 4.419, -7.875], [-4.603, -0.875, -7.875], [-1.54, 0.886, -7.27], [-3.078, 3.55, -7.243], [-4.616, 0.886, -7.229], [-1.539, 0.886, -5.362], [-3.077, -1.777, -5.347], [-4.615, 0.887, -5.339], [-4.616, -0.89, -4.727], [-1.539, 4.44, -4.727], [-3.075, 1.774, -4.727], [-4.614, -0.888, -2.836], [-1.538, 4.44, -2.836], [-3.076, 1.776, -2.836], [-3.076, 0.0, -2.205], [0.0, 0.0, -2.205], [-1.538, 2.664, -2.205], [-3.076, 0.0, -0.312], [0.0, 0.0, -0.312], [-1.538, 2.664, -0.312], [-4.614, -0.888, 0.312], [-1.538, 4.44, 0.312], [-3.076, 1.776, 0.312], [-4.614, -0.888, 2.199], [-1.538, 4.44, 2.199], [-3.076, 1.776, 2.199], [-1.538, 0.888, 2.83], [-3.076, -1.776, 2.83], [-4.614, 0.888, 2.83], [-1.541, 0.886, 4.726], [-3.076, -1.772, 4.725], [-4.611, 0.886, 4.726], [-4.621, -0.891, 5.352], [-1.532, 4.435, 5.352], [-3.076, 1.784, 5.352], [-0.012, 1.77, 7.242], [-3.076, 1.789, 7.243], [-1.528, 4.433, 7.242], [-3.077, 0.0, 7.822], [-4.614, 2.664, 7.901], [-1.538, 2.664, 7.902], [-3.077, -0.0, 9.658], [-4.615, 2.664, 9.835], [-1.538, 2.664, 9.85], [-1.59, -0.844, 10.43], [-4.552, -0.866, 10.431], [-3.088, 1.711, 10.429], [-3.071, 0.009, 12.423], [-1.537, 2.669, 12.936], [-3.843, -1.331, 14.935], [-3.85, 1.317, 14.92], [-1.55, -0.006, 14.916], [-1.542, 2.657, 16.668], [-4.621, 2.652, 17.323], [-3.076, 0.0, 17.923], [-3.078, 2.661, 19.706], [-0.772, 1.328, 19.709], [-0.771, 3.992, 19.707], [-3.079, -0.006, 21.5], [-1.536, 2.67, 22.085], [-4.614, 2.665, 22.746]]}}], "notes_on_the_results": {"notes": ["the search could add or remove atoms at the chemical potentials given, as if from a reservoir, and the interface energy includes what that gained; had the two crystals been their only source, with pure elements left over, the same cells would give 1.50 J/m², or less if those elements reacted in turn"]}, "run_times": ["structure search with the learned potential PET-MAD (73 atoms): 320 s on 16 vCPUs (AMD EPYC).", "r²SCAN relaxation in our DFT code (73 atoms): 91 s on 16 vCPUs (Intel Xeon).", "r²SCAN single point in our DFT code (73 atoms): 373 s on 16 vCPUs (Intel Xeon)."]}